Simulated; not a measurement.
{"formula": "HfAg", "space_group": "P4/nmm", "property": "relaxed structure and ground state", "method": {"name": "r²SCAN+D4", "program": "dft", "in_general": "The crystal is relaxed with density functional theory in a plane-wave PAW code, using r²SCAN+D4, with spin. That is r²SCAN, a meta-GGA functional, with the D4 correction for dispersion forces. DFT starts from a learned potential's guess (PET-MAD or PET-OMat) where that lies near the starting structure, and from the starting structure too where the guess goes far. A few collinear magnetic orders are tried wherever a moment survives, and the relaxation keeps the starting symmetry unless such an order lowers it. All this is at 0 K, for perfectly ordered crystals, without zero-point energy, spin–orbit coupling or a Hubbard U. D4 adds an attraction between pairs of atoms, whose strength goes by their elements, their numbers of neighbours and their estimated charges, and a term for triples. For many elements the pairs' strength can change abruptly with the number of neighbours, which put steps of up to 40 meV per atom in the energies of their measured crystals as we scaled the cells. Such steps turned up with Be, Na, Mg, K, Ca, Cr, Mn, Fe, Co, Ni, Rb, Sr, Tc, Ru, Pd, In, Sn, Cs, Ba, Eu, Re, Os, Tl and Pb, though seldom with some of them. Smaller ones, of up to about 7 meV per atom, also turned up with some of the other elements, most often Mo and W."}, "values": {"volume_Å3_per_atom": 19.18, "density_g_per_cm3": 12.4, "formation_energy_eV_per_atom": -0.1, "band_gap_eV": 0.0, "magnetic_order": "none"}, "structure": {"origin_choice": 2, "cell": {"a": 3.415, "c": 6.576}, "sites": [["Hf", "2c", 0.25, 0.25, 0.1415], ["Ag", "2c", 0.25, 0.25, 0.6145]], "relaxed_in": "r²SCAN+D4", "starting_structure": "a calculated one from the Materials Project", "before_relaxation": {"space_group": "P4/nmm", "origin_choice": 2, "cell": {"a": 3.422, "c": 6.572}, "sites": [["Hf", "2c", 0.25, 0.25, 0.1415], ["Ag", "2c", 0.25, 0.25, 0.6159]]}}, "notes_on_the_results": {"notes": ["Relaxed HfAg: space group P4/nmm, 4 atoms in the primitive cell, 19.18 Å³ per atom, 12.40 g/cm³", "Neighbours: Hf has 6 Ag (4 at 2.90, 1 at 3.11 and 1 at 3.47 Å) and 8 Hf (4 at 3.05 and 4 at 3.42 Å). Ag has 4 Ag at 2.85 Å and 6 Hf (4 at 2.90, 1 at 3.11 and 1 at 3.47 Å) [4 more Ag at 3.42 Å].", "Formation energy: −0.100 eV per atom, from hcp Hf (space group P6_3/mmc) and fcc Ag (space group Fm-3m).", "Magnetism: no moments. No lower state came from starting with parallel spins.", "Band gap (r²SCAN+D4): none, so it is a metal. The density of states at the Fermi level, averaged over about 0.1 eV, is 0.53 per eV per atom."]}, "run_times": {"this_calculation": ["r²SCAN+D4 single point, 4 runs (4 atoms): from 5 s (128 k-points, spin-polarised) to 8 s (400 k-points, spin-polarised, light settings) on 4 vCPUs (AMD EPYC), summing to 27 s.", "r²SCAN+D4 relaxation (4 atoms, 486 k-points, 6 steps): 11 s on 4 vCPUs (Intel Xeon).", "r²SCAN+D4 relaxation (4 atoms, 2,744 k-points, 5 steps): 9 s on 16 vCPUs (AMD EPYC).", "r²SCAN+D4 single point with band energies (4 atoms, 576 k-points, bands at 270 k-points): 17 s on 4 vCPUs (AMD EPYC).", "Together these used 6.1 vCPU-minutes."]}}